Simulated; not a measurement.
{"formula": "RbNaAgCl3", "space_group": "P2_1/m", "property": "band gap", "method": {"name": "HSE06, without phonons or spin–orbit coupling, but for the values that name the coupling", "program": "dft", "known_error": "In our tests on 80 compounds of Cu or Ag, HSE06 missed the measured gap by 0.35 eV on average, and was usually too narrow."}, "values": {"band_gap_eV": 4.0, "gap_type": "direct", "valence_top_at": "Γ", "conduction_bottom_at": "Γ", "least_direct_gap_eV": 4.0, "band_gap_with_spin_orbit_eV": 3.97}, "structure": {"cell": {"a": 8.348, "b": 4.207, "c": 9.562, "beta": 109.1}, "sites": [["Rb", "2e", 0.2272, 0.25, 0.2399], ["Na", "2e", 0.6677, 0.25, 0.1283], ["Ag", "2e", 0.1089, 0.25, 0.6008], ["Cl", "2e", 0.0971, 0.25, 0.863], ["Cl", "2e", 0.5238, 0.25, 0.8321], ["Cl", "2e", 0.7592, 0.25, 0.476]], "relaxed_in": "r²SCAN+rVV10", "starting_structure": "a calculated one from the Alexandria database"}, "ground_state": {"method": "r²SCAN+rVV10", "program": "dft", "energy_above_hull_meV_per_atom": 44, "band_gap_eV": 2.97, "magnetic_order": "none"}, "notes_on_the_results": {"notes": ["The gap with spin–orbit coupling is HSE06's, less the 0.03 eV that the coupling takes from the gap in r²SCAN on this structure."]}, "run_times": {"this_property": ["HSE06 single point with band energies (12 atoms, 36 k-points, bands at 4 k-points): 46 s on 16 vCPUs (Intel Xeon).", "r²SCAN single point, 2 runs (12 atoms): 14 s (32 k-points) and 35 s (120 k-points) on 4 vCPUs (Intel Xeon).", "r²SCAN single point with band energies (12 atoms, 32 k-points, bands at 88 k-points): 11 s on 16 vCPUs (Intel Xeon).", "r²SCAN single point with band energies (12 atoms, 32 k-points, bands at 5 k-points): 12 s on 4 vCPUs (Intel Xeon).", "r²SCAN+SOC single point with band energies (12 atoms, 32 k-points, with a search for the band edges over many further k-points): 19 s on 16 vCPUs (Intel Xeon).", "Together these used 24 vCPU-minutes.", "Of these, the runs added for a study of the band edges with spin–orbit coupling (methods run: r²SCAN, r²SCAN+SOC) used 12 vCPU-minutes.", "A calculation may also rest on runs that weren't added for it."]}}